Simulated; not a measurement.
{"material": "amorphous Zr₀.₈Hf₀.₂O₁.₂₂N₀.₅₂ on Ge", "family": "amorphous insulators on silicon, germanium and other cubic channels", "design": {"channel": "Ge", "host": "Zr", "guest": "Hf", "share": 0.2, "nitrogen": 0.3}, "what": "one cell of amorphous Zr₀.₈Hf₀.₂O₁.₂₂N₀.₅₂", "formula": "Hf7Zr28N18O43", "method": "Quenched from the melt with the learned potential PET-MAD, which also gave the vibrations, and relaxed with its cell in r²SCAN (our DFT code). The gap with vibrations is from one snapshot, so its difference from the gap at rest is noisy. A gap is at Γ. It passes over one filled level for every 20 anions, and up to as many empty ones that are spread over fewer than ten atoms. The optical permittivity is from r²SCAN in VASP.", "check_against_measurements": {"summary": "This method failed its check, against internal photoemission from one group on 12 channels and photoemission from seven groups on silicon. Between channels, a change in the insulator's conduction edge over the channel's valence edge was 0.68 eV off (root mean square), where 0.5 was allowed and predicting no change gives 0.70. A change of insulator was 0.69 eV off for electrons, against 0.64, and 0.87 for holes, against 0.92. Without silica, both were about twice as far off as predicting no change. Against internal photoemission, the conduction edges of insulators other than silica lay 0.5 eV too low on silicon, on average, and 0.5 eV too high on germanium. Barriers for holes were 0.7 eV too high on average, and Al₂O₃'s and HfO₂'s on silicon 0.9 to 2.3 eV too high. Nine of the alloy channels weren't compared, SiGe among them. The channel's gap, which the barrier for electrons subtracts, is unchecked, as are the density, the permittivity and the bonds.", "properties": {}}, "caveats": ["By our own rule, a cell is partly crystallised if its cations' strongest Bragg peak is over half a perfect crystal's. Glassy ones have 0.15 to 0.4 of it, and some lie between.", "The hybrid's gaps of these glasses can miss those of real films by about 2 eV either way. Silica's is 9.9 eV against a measured 8.9 (Afanas'ev and Stesmans, 2000)."], "quench_ps": 14.1, "partly_crystallised": false, "density_g_cm3": 6.328, "optical_permittivity_zz": 5.56, "gap_ev": {"r2scan": 3.062, "hse06": 3.921, "dielectric_dependent_pbe0": 4.1, "dielectric_dependent_pbe0_with_vibrations": 3.907}, "cations": {"Hf": {"anions_around": 6.0, "median_bond_angstrom": 2.102}, "Zr": {"anions_around": 6.464, "median_bond_angstrom": 2.164}}, "largest_force_left_ev_angstrom": 0.045, "structure_from_learned_potential": {"lattice_angstrom": [[10.809, 0.0, 0.0], [0.0, 10.809, 0.0], [0.0, 0.0, 10.809]], "sites_fractional": [["Zr", 0.8631, 0.5127, 0.7758], ["Zr", 0.1245, 0.4409, 0.0447], ["O", 0.2643, 0.8071, 0.9004], ["Hf", 0.3248, 0.8645, 0.2378], ["O", 0.3256, 0.1608, 0.5503], ["N", 0.2185, 0.2985, 0.9354], ["O", 0.6434, 0.9943, 0.291], ["Zr", 0.4082, 0.3097, 0.8896], ["O", 0.2078, 0.6742, 0.6532], ["Zr", 0.1056, 0.5315, 0.5843], ["N", 0.0414, 0.7554, 0.3882], ["O", 0.7733, 0.1267, 0.8865], ["Zr", 0.4231, 0.9311, 0.9135], ["O", 0.7111, 0.6463, 0.7217], ["O", 0.484, 0.7608, 0.2718], ["N", 0.0308, 0.589, 0.1215], ["O", 0.5107, 0.1177, 0.9367], ["N", 0.5732, 0.1091, 0.5299], ["O", 0.9088, 0.6692, 0.8758], ["O", 0.9617, 0.3911, 0.9084], ["Hf", 0.6302, 0.1213, 0.7543], ["O", 0.1299, 0.4674, 0.4152], ["Zr", 0.9066, 0.22, 0.2949], ["O", 0.0444, 0.8896, 0.6193], ["Zr", 0.8476, 0.7142, 0.4623], ["O", 0.9948, 0.1152, 0.9765], ["Zr", 0.1419, 0.9864, 0.7664], ["O", 0.2488, 0.4744, 0.1811], ["N", 0.2931, 0.686, 0.4002], ["Zr", 0.5755, 0.4877, 0.7162], ["Hf", 0.1872, 0.8112, 0.5144], ["Zr", 0.3376, 0.653, 0.804], ["Zr", 0.8678, 0.9676, 0.9706], ["Zr", 0.2005, 0.286, 0.4827], ["N", 0.4237, 0.4882, 0.8298], ["O", 0.7603, 0.8713, 0.8281], ["O", 0.453, 0.3838, 0.0528], ["Zr", 0.0861, 0.7413, 0.9902], ["O", 0.4356, 0.9437, 0.109], ["N", 0.6867, 0.6606, 0.104], ["O", 0.6671, 0.2856, 0.0193], ["Zr", 0.4861, 0.2716, 0.539], ["Zr", 0.6273, 0.4656, 0.0829], ["Zr", 0.7382, 0.0205, 0.4587], ["N", 0.7714, 0.2787, 0.4207], ["O", 0.9391, 0.6426, 0.6259], ["N", 0.9369, 0.8344, 0.0944], ["Zr", 0.907, 0.8082, 0.7242], ["O", 0.1732, 0.5774, 0.9109], ["O", 0.4723, 0.6462, 0.6399], ["O", 0.8049, 0.134, 0.141], ["O", 0.5391, 0.4828, 0.2674], ["O", 0.3596, 0.3512, 0.4079], ["Zr", 0.8611, 0.6205, 0.1871], ["Zr", 0.1609, 0.6107, 0.2868], ["O", 0.8066, 0.7916, 0.2932], ["N", 0.5242, 0.2815, 0.7274], ["N", 0.5109, 0.7543, 0.867], ["O", 0.7913, 0.1159, 0.6373], ["N", 0.0146, 0.8881, 0.8631], ["O", 0.671, 0.6392, 0.4323], ["Hf", 0.642, 0.8306, 0.2038], ["Zr", 0.1654, 0.1348, 0.0634], ["Zr", 0.4204, 0.9936, 0.5516], ["Zr", 0.7047, 0.4515, 0.3652], ["O", 0.5239, 0.2117, 0.229], ["O", 0.2596, 0.2162, 0.198], ["N", 0.2218, 0.3836, 0.6414], ["O", 0.2109, 0.7497, 0.1517], ["O", 0.7496, 0.3914, 0.6792], ["N", 0.77, 0.8567, 0.5687], ["N", 0.5162, 0.9688, 0.7331], ["O", 0.8748, 0.5477, 0.3688], ["O", 0.2785, 0.9158, 0.657], ["N", 0.9842, 0.4111, 0.6702], ["Zr", 0.6003, 0.8026, 0.6723], ["Hf", 0.3907, 0.3405, 0.2248], ["Hf", 0.613, 0.1155, 0.1063], ["Zr", 0.9947, 0.9021, 0.2629], ["N", 0.7842, 0.4288, 0.1821], ["O", 0.2879, 0.9381, 0.4091], ["O", 0.6925, 0.5098, 0.9002], ["O", 0.2568, 0.0452, 0.9134], ["N", 0.9032, 0.0407, 0.355], ["O", 0.5549, 0.4518, 0.5199], ["Zr", 0.6888, 0.7123, 0.9218], ["Hf", 0.1101, 0.3125, 0.7771], ["O", 0.1535, 0.9843, 0.1852], ["Zr", 0.4784, 0.6447, 0.4383], ["O", 0.0188, 0.2474, 0.4505], ["Zr", 0.871, 0.2715, 0.5831], ["Zr", 0.8536, 0.2615, 0.0065], ["O", 0.0183, 0.2861, 0.138], ["O", 0.5094, 0.8309, 0.5067], ["O", 0.0754, 0.1513, 0.705], ["O", 0.6765, 0.9252, 0.0454]]}, "structure_after_r2scan": {"lattice_angstrom": [[10.58, 0.367, 0.097], [0.367, 10.943, -0.039], [0.097, -0.039, 10.764]], "sites_fractional": [["Zr", 0.8859, 0.5162, 0.7611], ["Zr", 0.1304, 0.445, 0.0458], ["O", 0.276, 0.8023, 0.9231], ["Hf", 0.3056, 0.8741, 0.2179], ["O", 0.3171, 0.1523, 0.5367], ["N", 0.2305, 0.2967, 0.9367], ["O", 0.5864, 0.9542, 0.3661], ["Zr", 0.423, 0.3191, 0.9002], ["O", 0.2102, 0.6907, 0.6824], ["Zr", 0.1513, 0.5407, 0.5907], ["N", 0.0343, 0.7621, 0.3898], ["O", 0.7564, 0.1258, 0.8914], ["Zr", 0.4212, 0.9337, 0.9016], ["O", 0.7229, 0.641, 0.7186], ["O", 0.4559, 0.7555, 0.276], ["N", 0.0255, 0.5897, 0.1233], ["O", 0.4989, 0.1212, 0.9283], ["N", 0.5715, 0.1248, 0.5428], ["O", 0.9269, 0.6707, 0.8675], ["O", 0.9799, 0.3987, 0.897], ["Hf", 0.6288, 0.1161, 0.7422], ["O", 0.1173, 0.4612, 0.4241], ["Zr", 0.9015, 0.2149, 0.2848], ["O", 0.0382, 0.9001, 0.6166], ["Zr", 0.8468, 0.7101, 0.4617], ["O", 0.999, 0.1346, 0.9332], ["Zr", 0.1294, 0.0014, 0.755], ["O", 0.24, 0.4617, 0.1941], ["N", 0.2686, 0.6424, 0.4449], ["Zr", 0.5935, 0.4801, 0.7231], ["Hf", 0.193, 0.8143, 0.5227], ["Zr", 0.3524, 0.6518, 0.8213], ["Zr", 0.8723, 0.9785, 0.97], ["Zr", 0.1824, 0.2838, 0.4921], ["N", 0.4667, 0.4997, 0.869], ["O", 0.7674, 0.8751, 0.844], ["O", 0.4466, 0.3852, 0.0725], ["Zr", 0.0874, 0.7414, 0.9874], ["O", 0.4407, 0.9285, 0.1013], ["N", 0.6652, 0.6759, 0.1021], ["O", 0.6583, 0.307, 0.9948], ["Zr", 0.4618, 0.2838, 0.5589], ["Zr", 0.6097, 0.4816, 0.0777], ["Zr", 0.7352, 0.0175, 0.468], ["N", 0.7843, 0.2887, 0.4224], ["O", 0.9576, 0.6452, 0.6188], ["N", 0.9302, 0.8319, 0.0884], ["Zr", 0.9132, 0.8094, 0.725], ["O", 0.1904, 0.5748, 0.9209], ["O", 0.4733, 0.6242, 0.6545], ["O", 0.8182, 0.1499, 0.118], ["O", 0.531, 0.4931, 0.2777], ["O", 0.3455, 0.3438, 0.4102], ["Zr", 0.847, 0.6212, 0.1802], ["Zr", 0.1427, 0.6007, 0.2996], ["O", 0.7902, 0.7876, 0.2921], ["N", 0.5334, 0.2893, 0.7369], ["N", 0.5214, 0.7611, 0.8583], ["O", 0.802, 0.1118, 0.6352], ["N", 0.0205, 0.8915, 0.862], ["O", 0.6648, 0.6336, 0.4536], ["Hf", 0.6127, 0.8427, 0.2116], ["Zr", 0.1623, 0.1423, 0.0514], ["Zr", 0.4315, 0.9954, 0.5275], ["Zr", 0.7034, 0.4544, 0.3662], ["O", 0.5445, 0.203, 0.2247], ["O", 0.275, 0.1939, 0.1868], ["N", 0.2593, 0.3821, 0.6548], ["O", 0.195, 0.7466, 0.1684], ["O", 0.7728, 0.3819, 0.6951], ["N", 0.7647, 0.8533, 0.5741], ["N", 0.5161, 0.9671, 0.7199], ["O", 0.8734, 0.5508, 0.3556], ["O", 0.2743, 0.9327, 0.6485], ["N", 0.0107, 0.4079, 0.6462], ["Zr", 0.5894, 0.787, 0.6644], ["Hf", 0.3884, 0.3191, 0.2326], ["Hf", 0.6232, 0.1359, 0.0719], ["Zr", 0.9857, 0.8939, 0.2564], ["N", 0.7738, 0.4313, 0.1719], ["O", 0.2768, 0.9257, 0.3961], ["O", 0.7283, 0.5172, 0.9095], ["O", 0.2499, 0.0424, 0.8989], ["N", 0.8774, 0.0372, 0.3367], ["O", 0.5563, 0.4383, 0.5215], ["Zr", 0.702, 0.7119, 0.9196], ["Hf", 0.1257, 0.3127, 0.7758], ["O", 0.1351, 0.9905, 0.1673], ["Zr", 0.4654, 0.6319, 0.4338], ["O", 0.0265, 0.2182, 0.4289], ["Zr", 0.8874, 0.2636, 0.5822], ["Zr", 0.8544, 0.2817, 0.9906], ["O", 0.0218, 0.2837, 0.1234], ["O", 0.467, 0.8055, 0.5213], ["O", 0.0803, 0.1701, 0.6752], ["O", 0.6845, 0.9549, 0.079]]}, "run_times": ["r²SCAN and HSE06 on the channel's crystal in our DFT code (8 atoms): 44 s on 16 vCPUs (Intel Xeon).", "melt, quench and vibrations of the glass with PET-MAD, 6 runs (96 atoms): 1,234 to 2,062 s each on 4 vCPUs (AMD EPYC, Intel Xeon).", "r²SCAN relaxation of the glass in our DFT code, 6 runs (96 atoms): 210 to 703 s each on 16 vCPUs (AMD EPYC, Intel Xeon).", "levels of the glass in our DFT code, once with HSE06 and twice with dielectric-dependent PBE0, 6 runs (96 atoms): 245 to 537 s each on 16 vCPUs (AMD EPYC, Intel Xeon).", "melt and quench of the insulator on the channel with PET-MAD, 10 runs (228 atoms): 616 to 1,154 s each on 16 vCPUs (AMD EPYC, Intel Xeon).", "r²SCAN relaxation of the stack in our DFT code, 10 runs (228 atoms): 273 to 1,086 s each on 16 vCPUs (AMD EPYC, Intel Xeon)."]}